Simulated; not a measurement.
{"series": "Fluorite oxides with 2 Y on cation sites and 1 anion vacancy, in a cell of 32 formula units, as a (111) film at -1% strain", "what_changes": "the host", "about": "These values are gathered from the members' own records, and the series may have further members that aren't given here. A pair of members is compared in the methods that have both. The methods disagree on it if two put it in opposite orders, each by more than any stated margin, and it's otherwise too close to tell if one is within that margin. Signs are counted likewise. A percentage is null where the mean size is within the margin. Agreement between methods doesn't show that they're right.", "quantities": [{"quantity": "the tetragonal (P4₂/nmc) phase's energy over that of the polar phase in the film's named orientation, in meV per formula unit", "methods_and_checks": ["DFT, from structures that the learned potential PET-MAD proposed. Each semilocal functional has its own relaxations, and any other method is a single point on those of r²SCAN+rVV10. A film is a bulk cell, strained from its own composition's stress-free polar phase. This phase takes its lowest orientation on that plane in r²SCAN+rVV10, while the polar one that it's set against isn't turned. The other methods mostly keep that orientation, which needn't be their lowest. The nearest checks against measurements follow, for r²SCAN+rVV10. The tetragonal phase's energy over the monoclinic's at 0 K, against the heats of that change in hot HfO2 and ZrO2: 28% too high on 2 values (mark 30%); the change is 98% off. This missed our marks. Whether the dopants with which one lab found a high remanent polarisation (Y, La, Sr, Ba, Nd, Sm and Er) favour polar over monoclinic HfO2, at 6.25%, more than those with a low one (Al, Ga, In, Mg, Co and Ni): 42 of 42 pairs go the right way. This met our marks. The order within either group wasn't tested. Which way HfO2's phases move with more Y, Sr, Ba, Mg or Ce, against experiment: 5 of 6 go the right way. This met our marks. The wrong one is Mg's."], "members": [{"member": "Hf0.5Zr0.5O2", "r²SCAN": 18.9, "PBEsol": 13.3, "LDA": -1.1, "HSE06": 15.5}, {"member": "HfO2", "note": "Its own record lists a doubt. The cell that is listed as tetragonal is so only on average. It has distorted with the cell's own period, and only 57% of the Hf and Zr that could have eight bonds keep them. An undistorted tetragonal phase would lie higher.", "r²SCAN": 37.4, "PBEsol": 30.6, "LDA": 22.5, "HSE06": 29.0}, {"member": "ZrO2", "r²SCAN": 1.5, "PBEsol": -4.8, "LDA": -25.7, "HSE06": 2.1}]}, {"quantity": "the best-oriented polar phase's energy over that of the polar phase in the film's named orientation, in meV per formula unit", "methods_and_checks": ["DFT, from structures that the learned potential PET-MAD proposed. Each semilocal functional has its own relaxations, and any other method is a single point on those of r²SCAN+rVV10. A film is a bulk cell, strained from its own composition's stress-free polar phase. This phase takes its lowest orientation on that plane in r²SCAN+rVV10, while the polar one that it's set against isn't turned. The other methods mostly keep that orientation, which needn't be their lowest. The nearest checks against measurements follow, for r²SCAN+rVV10. The tetragonal phase's energy over the monoclinic's at 0 K, against the heats of that change in hot HfO2 and ZrO2: 28% too high on 2 values (mark 30%); the change is 98% off. This missed our marks. Whether the dopants with which one lab found a high remanent polarisation (Y, La, Sr, Ba, Nd, Sm and Er) favour polar over monoclinic HfO2, at 6.25%, more than those with a low one (Al, Ga, In, Mg, Co and Ni): 42 of 42 pairs go the right way. This met our marks. The order within either group wasn't tested. Which way HfO2's phases move with more Y, Sr, Ba, Mg or Ce, against experiment: 5 of 6 go the right way. This met our marks. The wrong one is Mg's."], "members": [{"member": "Hf0.5Zr0.5O2", "r²SCAN+rVV10": -0.1, "r²SCAN": -0.1, "PBEsol": -0.2, "LDA": -0.2, "HSE06": 0.0}, {"member": "HfO2", "r²SCAN+rVV10": -0.1, "r²SCAN": -0.1, "PBEsol": -0.2, "LDA": -0.2, "HSE06": -0.3}, {"member": "ZrO2", "r²SCAN+rVV10": -0.2, "r²SCAN": -0.2, "PBEsol": -0.2, "LDA": -0.3, "HSE06": -0.1}], "agreement": {"margin": 2.0, "all methods": {"on_each_member's_sign": {"agree": 0, "disagree": 0, "too_close_to_tell": 3}, "on_each_pair's_order": {"agree": 0, "disagree": 0, "too_close_to_tell": 3}}, "r²SCAN against r²SCAN+rVV10": {"on_each_member's_sign": {"agree": 0, "disagree": 0, "too_close_to_tell": 3}, "on_each_pair's_order": {"agree": 0, "disagree": 0, "too_close_to_tell": 3}, "mean_difference": 0.0, "mean_absolute_difference_as_percent_of_the_mean_size": null, "mean_absolute_difference_in_changes_between_members_as_percent_of_their_mean_size": null}, "PBEsol against r²SCAN+rVV10": {"on_each_member's_sign": {"agree": 0, "disagree": 0, "too_close_to_tell": 3}, "on_each_pair's_order": {"agree": 0, "disagree": 0, "too_close_to_tell": 3}, "mean_difference": -0.0667, "mean_absolute_difference_as_percent_of_the_mean_size": null, "mean_absolute_difference_in_changes_between_members_as_percent_of_their_mean_size": null}, "LDA against r²SCAN+rVV10": {"on_each_member's_sign": {"agree": 0, "disagree": 0, "too_close_to_tell": 3}, "on_each_pair's_order": {"agree": 0, "disagree": 0, "too_close_to_tell": 3}, "mean_difference": -0.1, "mean_absolute_difference_as_percent_of_the_mean_size": null, "mean_absolute_difference_in_changes_between_members_as_percent_of_their_mean_size": null}, "HSE06 against r²SCAN+rVV10": {"on_each_member's_sign": {"agree": 0, "disagree": 0, "too_close_to_tell": 3}, "on_each_pair's_order": {"agree": 0, "disagree": 0, "too_close_to_tell": 3}, "mean_difference": 0.0, "mean_absolute_difference_as_percent_of_the_mean_size": null, "mean_absolute_difference_in_changes_between_members_as_percent_of_their_mean_size": null}}}, {"quantity": "the polar phase's gap, in eV", "methods_and_checks": ["DFT, from structures that the learned potential PET-MAD proposed. Each semilocal functional has its own relaxations, and any other method is a single point on those of r²SCAN+rVV10. A film is a bulk cell, strained from its own composition's stress-free polar phase. The gap counts a defect's level. The nearest checks against measurements follow. The HSE06 gap, against a film of Hf0.5Zr0.5O2: 6% too high on 1 value (mark 10%). This met our marks."], "members": [{"member": "Hf0.5Zr0.5O2", "r²SCAN+rVV10": 3.78, "r²SCAN": 3.85, "PBEsol": 3.37, "LDA": 3.34, "HSE06": 4.89}, {"member": "HfO2", "r²SCAN+rVV10": 3.8, "r²SCAN": 3.88, "PBEsol": 3.39, "LDA": 3.34, "HSE06": 4.91}, {"member": "ZrO2", "r²SCAN+rVV10": 3.71, "r²SCAN": 3.78, "PBEsol": 3.31, "LDA": 3.29, "HSE06": 4.81}], "agreement": {"margin": 0.03, "all methods": {"on_each_member's_sign": {"agree": 3, "disagree": 0}, "on_each_pair's_order": {"agree": 2, "disagree": 0, "too_close_to_tell": 1}}, "r²SCAN against r²SCAN+rVV10": {"on_each_member's_sign": {"agree": 3, "disagree": 0}, "on_each_pair's_order": {"agree": 2, "disagree": 0, "too_close_to_tell": 1}, "mean_difference": 0.0733, "mean_absolute_difference_as_percent_of_the_mean_size": 1.9, "mean_absolute_difference_in_changes_between_members_as_percent_of_their_mean_size": 11.1}, "PBEsol against r²SCAN+rVV10": {"on_each_member's_sign": {"agree": 3, "disagree": 0}, "on_each_pair's_order": {"agree": 2, "disagree": 0, "too_close_to_tell": 1}, "mean_difference": -0.407, "mean_absolute_difference_as_percent_of_the_mean_size": 10.8, "mean_absolute_difference_in_changes_between_members_as_percent_of_their_mean_size": 11.1}, "LDA against r²SCAN+rVV10": {"on_each_member's_sign": {"agree": 3, "disagree": 0}, "on_each_pair's_order": {"agree": 2, "disagree": 0, "too_close_to_tell": 1}, "mean_difference": -0.44, "mean_absolute_difference_as_percent_of_the_mean_size": 11.7, "mean_absolute_difference_in_changes_between_members_as_percent_of_their_mean_size": 44.4}, "HSE06 against r²SCAN+rVV10": {"on_each_member's_sign": {"agree": 3, "disagree": 0}, "on_each_pair's_order": {"agree": 2, "disagree": 0, "too_close_to_tell": 1}, "mean_difference": 1.11, "mean_absolute_difference_as_percent_of_the_mean_size": 29.4, "mean_absolute_difference_in_changes_between_members_as_percent_of_their_mean_size": 11.1}}}, {"quantity": "the barrier to uniform reversal by the tetragonal structure, in meV per formula unit", "methods_and_checks": ["DFT, from structures that the learned potential PET-MAD proposed. Each semilocal functional has its own relaxations, and any other method is a single point on those of r²SCAN+rVV10. A film is a bulk cell, strained from its own composition's stress-free polar phase. A barrier is its top over the starting state, so it leaves out the larger climb from any lower structure on the way. Barriers have no measured values. The nearest checks against measurements follow, for r²SCAN+rVV10. The steepest slope of a uniform reversal's energy against its polarisation, on the route where it's least, against the coercive fields along c of (111) HfO2 films with Ce, Y or Zr: 7.7 times as large on 5 values (mark 50%). This missed our marks. Films switch by nuclei and moving walls."], "members": [{"member": "Hf0.5Zr0.5O2", "note": "Its own record lists a doubt. The free path reaches the same state as the route by the tetragonal structure over a lower top whose rows are also in step, so that band's barrier may be only an upper bound. The rest of the free path needn't be uniform, though.", "r²SCAN": 49.1, "PBEsol": 47.7, "LDA": 43.5, "HSE06": 46.5}, {"member": "HfO2", "r²SCAN+rVV10": 67.2, "r²SCAN": 67.1, "PBEsol": 62.0, "LDA": 59.1, "HSE06": 59.8}, {"member": "ZrO2", "r²SCAN+rVV10": 32.4, "r²SCAN": 32.0, "PBEsol": 31.4, "LDA": 27.2, "HSE06": 31.0}]}, {"quantity": "the barrier to uniform reversal across the cation planes, in meV per formula unit", "methods_and_checks": ["DFT, from structures that the learned potential PET-MAD proposed. Each semilocal functional has its own relaxations, and any other method is a single point on those of r²SCAN+rVV10. A film is a bulk cell, strained from its own composition's stress-free polar phase. A barrier is its top over the starting state, so it leaves out the larger climb from any lower structure on the way. Barriers have no measured values. The nearest checks against measurements follow, for r²SCAN+rVV10. The steepest slope of a uniform reversal's energy against its polarisation, on the route where it's least, against the coercive fields along c of (111) HfO2 films with Ce, Y or Zr: 7.7 times as large on 5 values (mark 50%). This missed our marks. Films switch by nuclei and moving walls."], "members": [{"member": "Hf0.5Zr0.5O2", "r²SCAN+rVV10": 141.9, "r²SCAN": 153.4, "PBEsol": 144.2, "LDA": 142.3, "HSE06": 170.5}, {"member": "HfO2", "r²SCAN+rVV10": 158.9, "r²SCAN": 170.7, "PBEsol": 159.6, "LDA": 157.5, "HSE06": 185.3}, {"member": "ZrO2", "r²SCAN+rVV10": 127.8, "r²SCAN": 139.3, "PBEsol": 131.3, "LDA": 129.8, "HSE06": 159.2}], "agreement": {"margin": 2.0, "all methods": {"on_each_member's_sign": {"agree": 3, "disagree": 0}, "on_each_pair's_order": {"agree": 3, "disagree": 0}}, "r²SCAN against r²SCAN+rVV10": {"on_each_member's_sign": {"agree": 3, "disagree": 0}, "on_each_pair's_order": {"agree": 3, "disagree": 0}, "mean_difference": 11.6, "mean_absolute_difference_as_percent_of_the_mean_size": 8.1, "mean_absolute_difference_in_changes_between_members_as_percent_of_their_mean_size": 1.0}, "PBEsol against r²SCAN+rVV10": {"on_each_member's_sign": {"agree": 3, "disagree": 0}, "on_each_pair's_order": {"agree": 3, "disagree": 0}, "mean_difference": 2.17, "mean_absolute_difference_as_percent_of_the_mean_size": 1.5, "mean_absolute_difference_in_changes_between_members_as_percent_of_their_mean_size": 9.0}, "LDA against r²SCAN+rVV10": {"on_each_member's_sign": {"agree": 3, "disagree": 0}, "on_each_pair's_order": {"agree": 3, "disagree": 0}, "mean_difference": 0.333, "mean_absolute_difference_as_percent_of_the_mean_size": 0.9, "mean_absolute_difference_in_changes_between_members_as_percent_of_their_mean_size": 10.9}, "HSE06 against r²SCAN+rVV10": {"on_each_member's_sign": {"agree": 3, "disagree": 0}, "on_each_pair's_order": {"agree": 3, "disagree": 0}, "mean_difference": 28.8, "mean_absolute_difference_as_percent_of_the_mean_size": 20.2, "mean_absolute_difference_in_changes_between_members_as_percent_of_their_mean_size": 16.1}}}, {"quantity": "the barrier on the lowest free path found, in meV per formula unit", "methods_and_checks": ["DFT, from structures that the learned potential PET-MAD proposed. Each semilocal functional has its own relaxations, and any other method is a single point on those of r²SCAN+rVV10. A film is a bulk cell, strained from its own composition's stress-free polar phase. A barrier is its top over the starting state, so it leaves out the larger climb from any lower structure on the way. On a free path the rows of atoms needn't reverse in step, so its barrier depends on the cell's size. The main method is r²SCAN+rVV10. The other methods have only the saddle that is highest in the main one. Barriers have no measured values. The nearest checks against measurements follow, for r²SCAN+rVV10. The steepest slope of a uniform reversal's energy against its polarisation, on the route where it's least, against the coercive fields along c of (111) HfO2 films with Ce, Y or Zr: 7.7 times as large on 5 values (mark 50%). This missed our marks. Films switch by nuclei and moving walls."], "members": [{"member": "Hf0.5Zr0.5O2", "note": "Its rows are in step at its top.", "r²SCAN+rVV10": 43.3, "r²SCAN": 43.1, "PBEsol": 40.2, "LDA": 36.4, "HSE06": 39.8}, {"member": "HfO2", "r²SCAN+rVV10": 41.3, "r²SCAN": 35.2, "PBEsol": 33.1, "LDA": 40.1, "HSE06": 31.6}, {"member": "ZrO2", "r²SCAN+rVV10": 28.5, "r²SCAN": 28.4, "PBEsol": 27.4, "LDA": 23.2, "HSE06": 27.6}], "agreement": {"margin": 2.0, "all methods": {"on_each_member's_sign": {"agree": 3, "disagree": 0}, "on_each_pair's_order": {"agree": 2, "disagree": 1}}, "r²SCAN against r²SCAN+rVV10": {"on_each_member's_sign": {"agree": 3, "disagree": 0}, "on_each_pair's_order": {"agree": 2, "disagree": 0, "too_close_to_tell": 1}, "mean_difference": -2.13, "mean_absolute_difference_as_percent_of_the_mean_size": 5.7, "mean_absolute_difference_in_changes_between_members_as_percent_of_their_mean_size": 40.5}, "PBEsol against r²SCAN+rVV10": {"on_each_member's_sign": {"agree": 3, "disagree": 0}, "on_each_pair's_order": {"agree": 2, "disagree": 0, "too_close_to_tell": 1}, "mean_difference": -4.13, "mean_absolute_difference_as_percent_of_the_mean_size": 11.0, "mean_absolute_difference_in_changes_between_members_as_percent_of_their_mean_size": 48.0}, "LDA against r²SCAN+rVV10": {"on_each_member's_sign": {"agree": 3, "disagree": 0}, "on_each_pair's_order": {"agree": 2, "disagree": 0, "too_close_to_tell": 1}, "mean_difference": -4.47, "mean_absolute_difference_as_percent_of_the_mean_size": 11.8, "mean_absolute_difference_in_changes_between_members_as_percent_of_their_mean_size": 38.5}, "HSE06 against r²SCAN+rVV10": {"on_each_member's_sign": {"agree": 3, "disagree": 0}, "on_each_pair's_order": {"agree": 2, "disagree": 0, "too_close_to_tell": 1}, "mean_difference": -4.7, "mean_absolute_difference_as_percent_of_the_mean_size": 12.5, "mean_absolute_difference_in_changes_between_members_as_percent_of_their_mean_size": 59.5}}}, {"quantity": "the polarisation that reverses by the tetragonal structure, in μC/cm²", "methods_and_checks": ["DFT, from structures that the learned potential PET-MAD proposed. Each semilocal functional has its own relaxations, and any other method is a single point on those of r²SCAN+rVV10. A film is a bulk cell, strained from its own composition's stress-free polar phase. The nearest checks against measurements follow, for r²SCAN+rVV10. The polarisation by the tetragonal route, against spontaneous ones inferred from Y-doped HfO2 films: 12% off on 3 values (mark 20%). This met our marks. That polarisation, against √3 times the remanent one of (111) HfO2 films with Ce, Y or Zr: 2.1 times as large on 5 values (mark 20%); the changes are 46% off; 2 of 2 go the right way. This missed our marks. A remanent value counts only the part of a film that is polar and switches."], "members": [{"member": "Hf0.5Zr0.5O2", "r²SCAN+rVV10": 50.5, "r²SCAN": 49.0, "PBEsol": 51.1, "LDA": 52.8}, {"member": "HfO2", "r²SCAN+rVV10": 50.7, "r²SCAN": 49.3, "PBEsol": 51.3, "LDA": 53.4}, {"member": "ZrO2", "r²SCAN+rVV10": 49.7, "r²SCAN": 48.0, "PBEsol": 50.4, "LDA": 51.5}], "agreement": {"margin": 0.3, "all methods": {"on_each_member's_sign": {"agree": 3, "disagree": 0}, "on_each_pair's_order": {"agree": 2, "disagree": 0, "too_close_to_tell": 1}}, "r²SCAN against r²SCAN+rVV10": {"on_each_member's_sign": {"agree": 3, "disagree": 0}, "on_each_pair's_order": {"agree": 2, "disagree": 0, "too_close_to_tell": 1}, "mean_difference": -1.53, "mean_absolute_difference_as_percent_of_the_mean_size": 3.0, "mean_absolute_difference_in_changes_between_members_as_percent_of_their_mean_size": 30.0}, "PBEsol against r²SCAN+rVV10": {"on_each_member's_sign": {"agree": 3, "disagree": 0}, "on_each_pair's_order": {"agree": 2, "disagree": 0, "too_close_to_tell": 1}, "mean_difference": 0.633, "mean_absolute_difference_as_percent_of_the_mean_size": 1.3, "mean_absolute_difference_in_changes_between_members_as_percent_of_their_mean_size": 10.0}, "LDA against r²SCAN+rVV10": {"on_each_member's_sign": {"agree": 3, "disagree": 0}, "on_each_pair's_order": {"agree": 2, "disagree": 0, "too_close_to_tell": 1}, "mean_difference": 2.27, "mean_absolute_difference_as_percent_of_the_mean_size": 4.5, "mean_absolute_difference_in_changes_between_members_as_percent_of_their_mean_size": 90.0}}}, {"quantity": "the polarisation that reverses across the cation planes, in μC/cm²", "methods_and_checks": ["DFT, from structures that the learned potential PET-MAD proposed. Each semilocal functional has its own relaxations, and any other method is a single point on those of r²SCAN+rVV10. A film is a bulk cell, strained from its own composition's stress-free polar phase. The nearest checks against measurements follow, for r²SCAN+rVV10. The polarisation by the tetragonal route, against spontaneous ones inferred from Y-doped HfO2 films: 12% off on 3 values (mark 20%). This met our marks. That polarisation, against √3 times the remanent one of (111) HfO2 films with Ce, Y or Zr: 2.1 times as large on 5 values (mark 20%); the changes are 46% off; 2 of 2 go the right way. This missed our marks. A remanent value counts only the part of a film that is polar and switches."], "members": [{"member": "Hf0.5Zr0.5O2", "r²SCAN+rVV10": 65.8, "r²SCAN": 66.9, "PBEsol": 65.7, "LDA": 65.8}, {"member": "HfO2", "r²SCAN+rVV10": 66.7, "r²SCAN": 67.7, "PBEsol": 66.5, "LDA": 66.4}, {"member": "ZrO2", "r²SCAN+rVV10": 65.8, "r²SCAN": 67.0, "PBEsol": 65.8, "LDA": 66.2}], "agreement": {"margin": 0.3, "all methods": {"on_each_member's_sign": {"agree": 3, "disagree": 0}, "on_each_pair's_order": {"agree": 1, "disagree": 0, "too_close_to_tell": 2}}, "r²SCAN against r²SCAN+rVV10": {"on_each_member's_sign": {"agree": 3, "disagree": 0}, "on_each_pair's_order": {"agree": 2, "disagree": 0, "too_close_to_tell": 1}, "mean_difference": 1.1, "mean_absolute_difference_as_percent_of_the_mean_size": 1.7, "mean_absolute_difference_in_changes_between_members_as_percent_of_their_mean_size": 22.2}, "PBEsol against r²SCAN+rVV10": {"on_each_member's_sign": {"agree": 3, "disagree": 0}, "on_each_pair's_order": {"agree": 2, "disagree": 0, "too_close_to_tell": 1}, "mean_difference": -0.1, "mean_absolute_difference_as_percent_of_the_mean_size": 0.2, "mean_absolute_difference_in_changes_between_members_as_percent_of_their_mean_size": 22.2}, "LDA against r²SCAN+rVV10": {"on_each_member's_sign": {"agree": 3, "disagree": 0}, "on_each_pair's_order": {"agree": 1, "disagree": 0, "too_close_to_tell": 2}, "mean_difference": 0.0333, "mean_absolute_difference_as_percent_of_the_mean_size": 0.4, "mean_absolute_difference_in_changes_between_members_as_percent_of_their_mean_size": 77.8}}}]}